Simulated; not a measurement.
{"series": "Ions by the loss of F from GaF(NH2)ₙ, in the gas", "what_changes": "the number of NH2 ligands, n", "about": "These values are gathered from the members' own records, and the series may have further members that aren't given here. A pair of members is compared in the methods that have both. The methods disagree on it if two put it in opposite orders, each by more than any stated margin, and it's otherwise too close to tell if one is within that margin. Signs are counted likewise. A percentage is null where the mean size is within the margin. Agreement between methods doesn't show that they're right.", "quantities": [{"quantity": "the threshold at 0 K of dissociative attachment, with the electron on what is lost, in eV", "methods_and_checks": ["A threshold is the least energy that an electron has to bring for the parts at rest, with no barrier or resonance calculated, and a negative one means that the step gives out energy. Single points in PySCF, in a triple-zeta basis with diffuse functions (quadruple zeta for CCSD(T)), on ωB97X-D3(BJ) structures, with a shared spin–orbit shift and, unless the value is vertical, zero-point energy. A member may never have been made. Each ion has the lowest form that any start reached. Other isomers weren't searched for, and may lie lower. Thresholds of attachment aren't checked against measurements."], "members": [{"member": "e⁻ + GaF → Ga + F⁻", "ωB97M-V": 2.63, "PBE0-D3(BJ)": 2.61, "r²SCAN-D4": 2.7, "B2GP-PLYP-D3(BJ)": 2.63, "CCSD(T)": 2.65}, {"member": "e⁻ + GaF(NH2) → Ga(NH2) + F⁻", "ωB97M-V": 0.09, "PBE0-D3(BJ)": 0.25, "r²SCAN-D4": 0.4, "B2GP-PLYP-D3(BJ)": 0.16, "CCSD(T)": 0.15}], "agreement": {"margin": 0.05, "all methods": {"on_each_member's_sign": {"agree": 2, "disagree": 0}, "on_each_pair's_order": {"agree": 1, "disagree": 0}}, "PBE0-D3(BJ) against ωB97M-V": {"on_each_member's_sign": {"agree": 2, "disagree": 0}, "on_each_pair's_order": {"agree": 1, "disagree": 0}, "mean_difference": 0.07, "mean_absolute_difference_as_percent_of_the_mean_size": 6.6, "mean_absolute_difference_in_changes_between_members_as_percent_of_their_mean_size": 7.1}, "r²SCAN-D4 against ωB97M-V": {"on_each_member's_sign": {"agree": 2, "disagree": 0}, "on_each_pair's_order": {"agree": 1, "disagree": 0}, "mean_difference": 0.19, "mean_absolute_difference_as_percent_of_the_mean_size": 14.0, "mean_absolute_difference_in_changes_between_members_as_percent_of_their_mean_size": 9.4}, "B2GP-PLYP-D3(BJ) against ωB97M-V": {"on_each_member's_sign": {"agree": 2, "disagree": 0}, "on_each_pair's_order": {"agree": 1, "disagree": 0}, "mean_difference": 0.035, "mean_absolute_difference_as_percent_of_the_mean_size": 2.6, "mean_absolute_difference_in_changes_between_members_as_percent_of_their_mean_size": 2.8}, "CCSD(T) against ωB97M-V": {"on_each_member's_sign": {"agree": 2, "disagree": 0}, "on_each_pair's_order": {"agree": 1, "disagree": 0}, "mean_difference": 0.04, "mean_absolute_difference_as_percent_of_the_mean_size": 2.9, "mean_absolute_difference_in_changes_between_members_as_percent_of_their_mean_size": 1.6}}}, {"quantity": "the threshold at 0 K of dissociative ionisation, in eV", "methods_and_checks": ["A threshold is the least energy that an electron has to bring for the parts at rest, with no barrier or resonance calculated, and a negative one means that the step gives out energy. Single points in PySCF, in a triple-zeta basis with diffuse functions (quadruple zeta for CCSD(T)), on ωB97X-D3(BJ) structures, with a shared spin–orbit shift and, unless the value is vertical, zero-point energy. A member may never have been made. Each ion has the lowest form that any start reached. Other isomers weren't searched for, and may lie lower. The check that follows covers only the members that are marked as within it. On 16 measured thresholds of dissociative ionisation (of halomethanes, three hydrides and three carbonyls), ωB97M-V is off by a mean of 0.25 eV (2.1%), which passes the limit of 3% that was set beforehand, as do its trends."], "members": [{"member": "e⁻ + GaF → Ga⁺ + F + 2 e⁻", "ωB97M-V": 11.88, "PBE0-D3(BJ)": 11.87, "r²SCAN-D4": 12.15, "B2GP-PLYP-D3(BJ)": 11.93, "CCSD(T)": 11.97}, {"member": "e⁻ + GaF(NH2) → Ga(NH2)⁺ + F + 2 e⁻", "ωB97M-V": 11.93, "PBE0-D3(BJ)": 11.92, "r²SCAN-D4": 12.21, "B2GP-PLYP-D3(BJ)": 12.03, "CCSD(T)": 12.09}], "agreement": {"margin": 0.05, "all methods": {"on_each_member's_sign": {"agree": 2, "disagree": 0}, "on_each_pair's_order": {"agree": 0, "disagree": 0, "too_close_to_tell": 1}}, "PBE0-D3(BJ) against ωB97M-V": {"on_each_member's_sign": {"agree": 2, "disagree": 0}, "on_each_pair's_order": {"agree": 0, "disagree": 0, "too_close_to_tell": 1}, "mean_difference": -0.01, "mean_absolute_difference_as_percent_of_the_mean_size": 0.1, "mean_absolute_difference_in_changes_between_members_as_percent_of_their_mean_size": null}, "r²SCAN-D4 against ωB97M-V": {"on_each_member's_sign": {"agree": 2, "disagree": 0}, "on_each_pair's_order": {"agree": 0, "disagree": 0, "too_close_to_tell": 1}, "mean_difference": 0.275, "mean_absolute_difference_as_percent_of_the_mean_size": 2.3, "mean_absolute_difference_in_changes_between_members_as_percent_of_their_mean_size": null}, "B2GP-PLYP-D3(BJ) against ωB97M-V": {"on_each_member's_sign": {"agree": 2, "disagree": 0}, "on_each_pair's_order": {"agree": 0, "disagree": 0, "too_close_to_tell": 1}, "mean_difference": 0.075, "mean_absolute_difference_as_percent_of_the_mean_size": 0.6, "mean_absolute_difference_in_changes_between_members_as_percent_of_their_mean_size": null}, "CCSD(T) against ωB97M-V": {"on_each_member's_sign": {"agree": 2, "disagree": 0}, "on_each_pair's_order": {"agree": 0, "disagree": 0, "too_close_to_tell": 1}, "mean_difference": 0.125, "mean_absolute_difference_as_percent_of_the_mean_size": 1.0, "mean_absolute_difference_in_changes_between_members_as_percent_of_their_mean_size": null}}}]}